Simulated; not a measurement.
{"formula": "LiCa2InGe2", "space_group": "Pnma", "property": "relaxed structure and formation energy", "method": {"name": "r²SCAN", "program": "dft", "known_error": "On alloys and other crystals with few anions or none in our tests, it missed measured formation enthalpies by 0.05 eV per atom and volumes by 1.5% on average. Its competing phases and elements may have used one too. Put on one zero, their energies agreed within 0.13 meV per atom in nine of ten, but about one magnetic run in fifty ended in another state."}, "notes": ["A learned potential took the relaxation's first steps, and DFT finished it. No distortion of lower symmetry was looked for, except any that an order of spins or orbitals brings, so the crystal may be unstable against one.", "The hull is built from a list of measured and predicted phases of these elements, in the same method. Most of those were relaxed by a learned potential and then loosely by DFT, which in a few left the potential's cell as it was.", "A label such as Ca1 counts that element's sites, in the structure's order.", "The formation energy is relative to bcc Li, fcc Ca, tetragonal In and diamond Ge.", "Our list of phases has no other structure of this formula, so none was compared."], "caution": "Some of these results are doubtful; see the notes after them.", "values": {"formation_energy_eV_per_atom": -0.681, "energy_above_hull_meV_per_atom": 0, "cohesive_energy_eV_per_atom": 3.33, "band_gap_eV": 0.2, "gap_is_direct": true, "least_direct_gap_eV": 0.2, "density_g_per_cm3": 4.28, "volume_Å3_per_atom": 22.44, "magnetic_order": "none", "dimensions_of_bonding": 3, "is_polar": false, "nearest_neighbours_Å": {"Li–Ge": 2.7, "In–Ge": 2.8, "Ca–Ge": 3.07}, "neighbours": {"Li": "4 Ge (1 at 2.70, 1 at 2.76 and 2 at 2.82 Å), 1 In at 2.95 Å, 2 Li at 3.17 Å and 5 Ca (2 at 3.25, 1 at 3.38 and 2 at 3.40 Å)", "Ca1": "5 Ge (3 at 3.08 and 2 at 3.13 Å), 4 In (2 at 3.30 and 2 at 3.45 Å), 2 Li at 3.40 Å and 4 Ca (1 at 3.68, 2 at 3.75 and 1 at 3.81 Å)", "Ca2": "5 Ge (2 at 3.07, 1 at 3.10 and 2 at 3.18 Å), 3 Li (2 at 3.25 and 1 at 3.38 Å), 3 In (2 at 3.53 and 1 at 3.64 Å) and 4 Ca (1 at 3.68 and 3 at 3.81 Å)", "In": "4 Ge (2 at 2.80, 1 at 2.82 and 1 at 2.83 Å), 1 Li at 2.95 Å and 7 Ca at 3.30 to 3.64 Å", "Ge1": "3 Li (1 at 2.70 and 2 at 2.82 Å), 2 In at 2.80 Å and 4 Ca (1 at 3.08, 1 at 3.10 and 2 at 3.18 Å)", "Ge2": "1 Li at 2.76 Å, 2 In at 2.82 and 2.83 Å and 6 Ca (2 at 3.07, 2 at 3.08 and 2 at 3.13 Å)"}, "lowest_mixture_of_other_formulas": [{"formula": "CaGe", "space_group": "Cmcm", "share_of_atoms": 0.417, "formation_energy_eV_per_atom": -0.757, "structure_is_from": "the Materials Project"}, {"formula": "LiCa2Ge3", "space_group": "Pnnm", "share_of_atoms": 0.25, "formation_energy_eV_per_atom": -0.653, "structure_is_from": "the Materials Project"}, {"formula": "Li3In2", "space_group": "R-3m", "share_of_atoms": 0.208, "formation_energy_eV_per_atom": -0.374, "structure_is_from": "the Materials Project"}, {"formula": "CaIn2", "space_group": "P6_3/mmc", "share_of_atoms": 0.125, "formation_energy_eV_per_atom": -0.594, "structure_is_from": "the Materials Project"}], "energy_above_that_mixture_meV_per_atom": -50}, "measured": ["Measured at 223 K: a = 7.251 Å, b = 4.438 Å and c = 16.902 Å (Mao et al., Inorganic Chemistry, 2001; COD 4320128). The relaxed volume is 1.0% smaller. In the measured cell, the relaxed fractional coordinates put every atom within 0.03 Å of its measured place.", "Measured: volume 22.66 Å³/atom (223 K, diffraction)."], "structure": {"cell": {"a": 7.234, "b": 4.423, "c": 16.834}, "sites": [["Li", "4c", 0.0132, 0.25, 0.0671], ["Ca", "4c", 0.0094, 0.25, 0.7797], ["Ca", "4c", 0.1571, 0.25, 0.5625], ["In", "4c", 0.1587, 0.25, 0.3464], ["Ge", "4c", 0.2289, 0.25, 0.9363], ["Ge", "4c", 0.2765, 0.25, 0.1861]], "relaxed_in": "r²SCAN", "before_relaxation": {"source": "a measured one from the Crystallography Open Database", "space_group": "Pnma", "cell": {"a": 7.251, "b": 4.438, "c": 16.902}, "sites": [["Li", "4c", 0.0135, 0.25, 0.0676], ["Ca", "4c", 0.0087, 0.25, 0.7784], ["Ca", "4c", 0.1584, 0.25, 0.5622], ["In", "4c", 0.1588, 0.25, 0.3464], ["Ge", "4c", 0.2278, 0.25, 0.9356], ["Ge", "4c", 0.277, 0.25, 0.1864]]}}, "notes_on_the_results": {"notes": ["With a gap as narrow as this crystal's, r²SCAN can put the wrong valley lowest, as it does in Ge.", "The relaxed crystal is itself among the listed phases, one from the Materials Project, and the Materials Project or the COD lists a sample in its space group.", "No moments survive from a start with parallel spins.", "The band gap is direct, at Γ.", "In r²SCAN, a gap as narrow as this crystal's is often half the real one, or less."]}, "run_times": {"relaxation_and_ground_state": ["The learned potential PET-MAD, first guess at the structure, which DFT may not use (24 atoms): 20 s on 4 vCPUs (AMD EPYC).", "r²SCAN single point, 3 runs (24 atoms): from 16 s (24 k-points, light settings) to 41 s (16 k-points, spin-polarised) on 4 vCPUs (AMD EPYC), summing to 94 s.", "r²SCAN single point (24 atoms, 80 k-points): 11 s on 16 vCPUs (AMD EPYC).", "r²SCAN relaxation (24 atoms, 32 k-points, 5 steps): 20 s on 16 vCPUs (AMD EPYC).", "r²SCAN single point with band energies (24 atoms, 48 k-points, bands at 69 k-points): 32 s on 16 vCPUs (AMD EPYC).", "r²SCAN single point with band energies, 2 runs (24 atoms, 48 k-points, bands at 4 k-points): 39 to 41 s each on 4 vCPUs (AMD EPYC).", "Together these used 30 vCPU-minutes."]}}